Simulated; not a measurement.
{"formula": "Ti5MoGa2", "space_group": "P-4m2", "property": "orbital make-up of the electronic states", "method": {"name": "r²SCAN, with Löwdin's projections of the states", "program": "our DFT code", "known_error": "In our tests on 61 crystals, our DFT code and VASP agreed within 0.05 eV on a centre and 1 point on a share nine times in ten, but another choice of orbitals often changes a share by 10 to 60% of itself, and typically moves a centre by 0.1 eV, or by 0.3 for an early metal's d and 0.7 for a metal's p."}, "notes": ["Our DFT code projects the states on free atoms' orbitals, made orthogonal by Löwdin's method, and our own script averages over energy, so counts and shares are approximate.", "A shell's centre is the mean energy of the middle 80% of its filled states, over all its element's atoms, and its marks are the means around their 10% and 90% points. Its count includes its share of the bonds, so a formally empty shell has one too.", "Energies are from the Fermi level, and states are counted down to −17 eV. A shell may have gaps between its marks, so its centre is a mean and needn't be a level. Weight in a distant band can pull a mark far out, and the centre too.", "Densities of states are of both spins, and are converged to about 5%, except beside narrow peaks and in dips. Those at the Fermi level are averaged over about 0.1 eV, so beside a steep edge they take in its tail.", "The rest of the states lies in shells that aren't named, such as most elements' outer s, or in no orbital, as between the atoms. Most metals' empty p shells aren't projected on, so their neighbours' counts and shares take in part of that weight."], "caution": "The crystal's structure or ground state is in some doubt; see the notes after the results.", "values": {"filled_shells": {"Ti 3d": {"electrons_per_atom": 2.9, "centre_eV": -1.4, "lower_mark_eV": -3.5, "upper_mark_eV": -0.3}, "Mo 4d": {"electrons_per_atom": 5.5, "centre_eV": -1.87, "lower_mark_eV": -3.8, "upper_mark_eV": -0.5}, "Ga 4s": {"electrons_per_atom": 1.2, "centre_eV": -7.08, "lower_mark_eV": -8.0, "upper_mark_eV": -4.5}, "Ga 4p": {"electrons_per_atom": 2.7, "centre_eV": -2.6, "lower_mark_eV": -4.2, "upper_mark_eV": -0.9}}, "states_at_the_fermi_level_per_eV_per_atom": 0.93, "mean_states_per_eV_per_atom_in_ranges_from_the_fermi_level": {"−1.5 to 0 eV": 1.05, "−0.3 to 0 eV": 1.01, "0 to 0.3 eV": 1.12, "0 to 1.5 eV": 0.87}, "shares_at_the_fermi_level_percent": {"Ti 3d": 72, "Mo 4d": 14, "Ga 4p": 7, "Ga 4s": 1, "the rest": 7}, "states_at_the_fermi_level_per_eV_per_atom_of_its_element": {"Ti 3d": 1.07, "Mo 4d": 1.01, "Ga 4s": 0.023, "Ga 4p": 0.27}}, "structure": {"cell": {"a": 5.043, "c": 5.004}, "sites": [["Ti", "1a", 0, 0, 0], ["Ti", "4k", 0.2495, 0.5, 0.2591], ["Mo", "1d", 0, 0, 0.5], ["Ga", "2g", 0, 0.5, 0.7502]], "relaxed_in": "r²SCAN", "starting_structure": "a calculated one from the Open Quantum Materials Database"}, "ground_state": {"method": "r²SCAN", "program": "our DFT code", "energy_above_hull_meV_per_atom": 58, "magnetic_order": "ferromagnetic"}, "notes_on_the_results": {"notes": ["Within 1.5 eV of the Fermi level the density of states, per eV and atom and averaged over about 0.1 eV, is highest (1.44) at +0.35 eV. It stays above half of that from −2.03 to +0.83 eV, which reaches beyond those 1.5 eV. Within 1.5 eV of the Fermi level it is lowest (0.46) at +1.15 eV.", "The remaining notes are on the crystal's structure and ground state.", "DFT often gives a metal weak moments that the real one lacks, so this one's may not be real."]}, "run_times": {"this_property": ["Our DFT code, r²SCAN single point with density of states (8 atoms, 7×7×7 k-mesh, 13×13×13 k-mesh for the density of states, spin-polarised): 66 s on 16 vCPUs (Intel Xeon)."]}}